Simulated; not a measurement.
{"formula": "PdSbSe", "space_group": "P2_13", "property": "surface energy and work function", "of": {"face": "(1 0 0)", "termination": "SbSe, with 2 Pd at 0.76 Å beneath it as cut"}, "method": {"name": "r²SCAN on a slab", "program": "dft", "known_error": "In our r²SCAN tests, work functions were 0.2 eV too low on average and up to 0.7 (37 faces of 16 crystals), and five elements' mean surface energies within 21% of measurement; compounds' are untested."}, "notes": ["The surface stress is rough: in our test on one face of a metal, it went from 0.8 to 1.9 N/m with the mesh and the thickness.", "The cut breaks 4.9 Pd–Sb (2.66 Å) and 4.9 Pd–Se (2.66 Å) bonds per nm², for the two new faces together.", "The slab is bare and stoichiometric. A learned potential (PET-OMat) chose its cut and starting positions, from which r²SCAN relaxed it. A reconstruction may have been missed, and no other thickness was tried.", "The values leave out spin–orbit coupling."], "structure": {"cell": {"a": 6.389}, "sites": [["Pd", "4a", 0.2515, 0.2515, 0.2515], ["Sb", "4a", 0.6283, 0.6283, 0.6283], ["Se", "4a", 0.8675, 0.8675, 0.8675]], "relaxed_in": "r²SCAN", "starting_structure": "a measured one from the Crystallography Open Database", "slab": {"atoms": 24, "thickness_A": 12.8, "surface_cell": {"a": 6.39, "b": 6.39, "gamma": 90.0}}}, "values": {"surface_energy_J_per_m2": 0.48, "work_function_eV": 4.89, "tensile_surface_stress_averaged_over_directions_N_per_m": 1.7, "outer_atoms_move_out_from_slab_middle_A": {"Se": -0.03, "Sb": -0.01}}, "ground_state": {"method": "r²SCAN", "program": "dft", "energy_above_hull_meV_per_atom": 0, "magnetic_order": "none"}, "run_times": {"this_property": ["The learned potential PET-OMat, first guess at the structure, which DFT may not use (12 atoms): 10 s on 4 vCPUs (Intel Xeon).", "The learned potential PET-OMat, screening and relaxations of candidate slabs, 3 runs (at most 112 atoms): from 48 s (1 face) to 2.8 min (8 faces) on 16 vCPUs (Intel Xeon), summing to 4.6 min.", "r²SCAN relaxation in a fixed cell (24 atoms, 36 k-points, cell with vacuum, 5 steps): 2.1 min on 4 vCPUs (AMD EPYC).", "r²SCAN relaxation in a fixed cell, 3 runs (cell with vacuum): from 1.9 min (36 atoms, 24 k-points, 6 steps) to 2.6 min (36 atoms, 24 k-points, 7 steps) on 16 vCPUs (Intel Xeon), summing to 7.0 min.", "r²SCAN single point, 2 runs: 56 s (12 atoms, 891 k-points) and 3.4 min (24 atoms, 81 k-points, cell with vacuum) on 4 vCPUs.", "r²SCAN single point, 5 runs: from 51 s (12 atoms, 828 k-points) to 2.8 min (48 atoms, 36 k-points, cell with vacuum) on 16 vCPUs (Intel Xeon), summing to 7.6 min.", "Together these used 5.6 vCPU-hours.", "These runs were for 4 cuts of its faces together."]}}